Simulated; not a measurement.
{"formula": "ScTiMo2C3", "space_group": "Cm", "property": "optical response and colour of a metal", "method": {"name": "r²SCAN", "program": "dft", "known_error": "In our tests on 21 metals, its reflectance near 633 nm missed the measured one by 4 percentage points in the median, but by 19 to 28 in copper, TiN and AuAl₂, and in an earlier test by 38 in VN."}, "notes": ["The spectrum is that of independent particles, without local fields or spin–orbit coupling. The free electrons' damping isn't calculated, but taken as 0.1 eV. The transitions between bands are smeared by 0.1 eV, and their lifetimes, which would smooth peaks and dips, are left out.", "A reflectance is a flat surface's at normal incidence, and the colour is that of its mirror reflection in daylight. They and ε are means over polarisations. The film is free-standing and has that mean ε, and the sunlight is AM1.5G. The sphere is far smaller than the wavelength, and a value for a range is a mean over photon energy.", "The lowest plasmon is taken as the first energy at which ε₁ rises through zero with an ε₂ under 2, or under 5 if that zero is sharp. The strongest peak of energy loss can lie far higher. Over 8 eV ε₁ often grazes zero, so the plasmon can be many eV wide, and another zero could have counted. Its energy hasn't been tested against measurement."], "values": {"unscreened_plasma_energy_of_free_electrons_eV": 3.39, "least_unscreened_plasma_energy_over_polarisations_eV": 3.14, "polarisation_of_plasmon_and_onset": "in the direction in which the crystal conducts best", "lowest_plasmon_eV": 19.7, "interband_onset_eV": null, "reflectance_percent": {"450 nm": 45, "550 nm": 50, "633 nm": 50, "650 nm": 50}, "permittivity_at_633_nm": {"ε1": 3.5, "ε2": 19}, "interband_ε2": {"0.5 eV": 58, "0.75 eV": 43, "1 eV": 34, "1.25 eV": 31, "1.5 eV": 24, "2 eV": 19, "3 eV": 14, "5 eV": 11}, "colour_CIELAB": {"L*": 76, "a*": -2, "b*": 4, "C*": 5}, "sunlight_absorbed_by_an_opaque_piece_percent": 46, "daylight_through_a_10_nm_film_percent": 24, "width_of_hyperbolic_range_eV": 0.0, "absorption_of_a_small_sphere_in_water_um2_per_um3": {"400 to 700 nm": 14, "700 to 1350 nm": 5.3}, "mean_interband_ε2_from_800_to_2500_nm": 37}, "structure": {"cell": {"a": 11.131, "b": 3.173, "c": 5.341, "beta": 115.27}, "sites": [["Sc", "2a", 0, 0, 0], ["Ti", "2a", 0.2514, 0, 0.5958], ["Mo", "2a", 0.4825, 0, 0.4576], ["Mo", "2a", 0.7576, 0, 0.1252], ["C", "2a", 0.3493, 0, 0.0271], ["C", "2a", 0.628, 0, 0.3187], ["C", "2a", 0.8862, 0, 0.5492]], "relaxed_in": "r²SCAN", "starting_structure": "a calculated one from the Open Quantum Materials Database"}, "ground_state": {"method": "r²SCAN", "program": "dft", "energy_above_hull_meV_per_atom": 117, "magnetic_order": "none"}, "notes_on_the_results": {"notes": ["The free electrons' plasma energy is 3.39 eV (3.5 at 38° from c, 3.5 along b and 3.1 at 13° from a). The plasmon is given for light polarised in the direction in which the crystal conducts best. That polarisation's ε₁ first rises through zero at 0.39 eV, but with an ε₂ of 76 that is too damped to count as a plasmon. The lowest zero that is sharp, or has little loss, is the plasmon at 19.70 eV.", "Up to 8 eV, the mean ε₂ of the transitions between bands has a local peak of 59 at 0.5 eV. For light polarised in the direction in which the crystal conducts best, the ε₂ of the transitions between bands is already over 1 at 0.3 eV, the lowest energy that is looked at, so no onset is given. A clear window, in which it stays under 1 just above the plasmon, is looked for only where the plasmon lies under 5 eV.", "At 633 nm, depending on the polarisation, the reflectance runs from 46 to 55%, a contrast of 9 points.", "The absorption of a small sphere of it in water has no strong, clear peak between 0.5 and 5 eV, but rises to 41 μm² per μm³ by 5 eV. The sphere's plasmon needs ε₁ near −3.5 and a small ε₂.", "From 2.19 eV to 3.15 eV, ε₁ is negative for one polarisation and positive for another, and that is the widest of several such stretches. But to count as hyperbolic it has to be larger in size than ε₂ in both, and no such range is 0.05 eV wide. Within that stretch it comes nearest at 2.55 eV, where ε is −3.1 + 17i at 37° from a and 2.4 + 13i at 12° from c."]}, "run_times": {"this_property": ["r²SCAN single point with independent-particle optics (7 atoms, 768 k-points, 384-point k-mesh for the optics, 80 bands, k·p interpolation between the k-points): 2.4 min on 4 vCPUs (Intel Xeon)."]}}